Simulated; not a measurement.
{"formula": "Ti3Ni4Sb4", "space_group": "I-42m", "property": "large polarons", "method": {"name": "r²SCAN, by Fröhlich's model and Feynman's solution of it, from the band masses, the Born charges and the vibrations at Γ", "program": "dft", "known_error": "In our tests on six simple semiconductors and halides, the electrons' coupling lay within 20% of the value that follows from measurements in five (listed by Devreese, arXiv:cond-mat/0004497) and was half of it in CuCl (whose measured phonon we took from memory), and holes, edges of d or f bands and compounds of Pb, Bi or Po weren't tested."}, "notes": ["Spin–orbit coupling is left out. Where an edge is made of the levels of Sb, other than s levels, it can change that carrier's mass severalfold, and the other values change with the mass.", "Masses are in electron masses, at the polar phonons' energy from each band edge, and α is the Fröhlich coupling. The model leaves out short-range forces, which can trap a carrier whatever its α.", "Here k is in the reciprocal vectors of the cell that is given."], "caution": "Some of these results are doubtful; see the notes after them.", "structure": {"cell": {"a": 5.878, "c": 11.621}, "sites": [["Ti", "2a", 0, 0, 0], ["Ti", "4d", 0, 0.5, 0.25], ["Ni", "8i", 0.236, 0.236, 0.1295], ["Sb", "4c", 0, 0.5, 0], ["Sb", "4e", 0, 0, 0.2641]], "relaxed_in": "r²SCAN", "starting_structure": "a calculated one from the Open Quantum Materials Database"}, "values": {"electron_frohlich_coupling": 0.244, "electron_polaron_binding_meV": 8.5, "electron_polaron_mass_m_e": 1.4, "hole_frohlich_coupling": 0.212, "hole_polaron_binding_meV": 7.4, "hole_polaron_mass_m_e": 0.93, "mean_longitudinal_polar_phonon_meV": 35}, "ground_state": {"method": "r²SCAN", "program": "dft", "energy_above_hull_meV_per_atom": 0, "magnetic_order": "none"}, "notes_on_the_results": {"notes": ["ε∞ is 19.96 and ε₀ is 25.1, and 1/ε∞ − 1/ε₀, as a mean over directions, is 0.0102. The longitudinal polar modes that screen most lie at about 34 meV.", "Electrons, at the zone-boundary point k = (0, 0, 1): the conductivity mass is 1.3, and α uses ⟨√m⟩² = 1.4, over 2 bands. Summed over the polar modes, α is 0.24, and with a mean phonon of 35 meV the length √(ħ/2mω) is 8.7 Å. The polaron is bound by 8.5 meV, and its mass is 1.4. With the band's anisotropy, the coupling is taken to add to the polaron's mass as α = 0.30 would in a round band. By direction and band, the masses run from about 0.65 to 4.1 or more, so one mass stands for them only roughly.", "Holes, at the zone-boundary point k = (0.5, 0.5, 0): the conductivity mass is 0.89, and α uses ⟨√m⟩² = 1.1. Summed over the polar modes, α is 0.21, and with a mean phonon of 35 meV the length √(ħ/2mω) is 10.0 Å. The polaron is bound by 7.4 meV, and its mass is 0.93. With the band's anisotropy, the coupling is taken to add to the polaron's mass as α = 0.28 would in a round band. By direction and band, the masses run from about 0.57 to 5.5 or more, so one mass stands for them only roughly. Another valley at Γ, 0.08 eV further from the gap, is left out.", "With so narrow a calculated gap, ε∞ and a light band's mass can be far off, and the polarons' values with them.", "The remaining notes are on the crystal's structure and ground state.", "Without spin–orbit coupling, a narrow gap in r²SCAN of a compound of Sb, Te, Hg or Tl can be too wide as well as too narrow."]}, "run_times": {"this_property": ["r²SCAN DFPT Γ-point phonons, permittivity and Born charges with their ground state (11 atoms, 147 k-points, further k-points of its own for the field's response): 2.4 min on 16 vCPUs (Intel Xeon).", "r²SCAN single point with band energies, 5 runs (11 atoms, 147 k-points): from 19 s (bands at 1 k-point) to 43 s (bands at 49 k-points) on 4 vCPUs (Intel Xeon), summing to 2.7 min.", "Together these used 49 vCPU-minutes."]}}